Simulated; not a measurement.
{"material": "amorphous B₀.₆Hf₀.₄O₁.₇ on GaN", "family": "amorphous insulators on GaN and silicon carbide", "design": {"channel": "GaN", "host": "B", "guest": "Hf", "share": 0.4, "nitrogen": 0}, "what": "one cell of amorphous B₀.₆Hf₀.₄O₁.₇", "formula": "Hf17B26O73", "method": "Quenched from the melt with the learned potential PET-MAD, which also gave the vibrations, and relaxed with its cell in r²SCAN (our DFT code). The gap with vibrations is from one snapshot, so its difference from the gap at rest is noisy. A gap is at Γ. It passes over one filled level for every 20 anions, and up to as many empty ones that are spread over fewer than ten atoms. The optical permittivity is from r²SCAN in VASP.", "check_against_measurements": {"summary": "Barriers for holes were compared with 18 photoemission values from three groups, mostly of simple oxides on GaN. A change of insulator within one group's values was 0.63 eV off, against 1.03 eV for predicting no change, but among the metal oxides alone it was hardly better than predicting no change. Barriers for electrons failed the same check (1.6 eV off, no better than no change), and oxynitrides, the interface's own dipole and the other properties are unchecked.", "properties": {"barrier for holes": {"bar": "missed, with an error in a change of 0.63 eV, where 0.5 was allowed and predicting no change gives 1.03", "least_change_taken_as_resolved": "0.65 eV"}}, "failed": {"barrier for electrons": "an error in a change of 1.63 eV, against a bar of 0.50 and 1.60 for predicting no change"}}, "known_limit": "Against 12 measured cases on GaN and SiC, ten of this method's conduction edges were within about 0.8 eV, as often high as low. MgO's was about 3 eV too low, and that of an oxide of Al and Ti 1.5 eV too high. So a change in the barrier for electrons between insulators was no better than predicting none.", "caveats": ["By our own rule, a cell is partly crystallised if its cations' strongest Bragg peak is over half a perfect crystal's. Glassy ones have 0.15 to 0.4 of it, and some lie between.", "The hybrid's gaps of these glasses can miss those of real films by about 2 eV either way. Silica's is 9.9 eV against a measured 8.9 (Afanas'ev and Stesmans, 2000), and MgO's barriers on GaN are 2.3 eV for holes and 0.1 for electrons, against a measured 1.2 and 2.8 (Supardan and colleagues, 2019)."], "quench_ps": 14.1, "partly_crystallised": false, "density_g_cm3": 4.602, "optical_permittivity_zz": 2.775, "gap_ev": {"r2scan": 5.036, "hse06": 6.253, "dielectric_dependent_pbe0": 8.175, "dielectric_dependent_pbe0_with_vibrations": 7.958}, "cations": {"B": {"anions_around": 3.038, "median_bond_angstrom": 1.374}, "Hf": {"anions_around": 6.588, "median_bond_angstrom": 2.14}}, "largest_force_left_ev_angstrom": 0.048, "structure_from_learned_potential": {"lattice_angstrom": [[11.708, 0.0, 0.0], [0.0, 11.708, 0.0], [0.0, 0.0, 11.708]], "sites_fractional": [["O", 0.9427, 0.567, 0.4631], ["Hf", 0.1088, 0.4084, 0.718], ["O", 0.5125, 0.0444, 0.8599], ["B", 0.6497, 0.3107, 0.818], ["B", 0.7012, 0.2352, 0.5512], ["O", 0.2338, 0.2937, 0.646], ["O", 0.9379, 0.5723, 0.2651], ["B", 0.8842, 0.5905, 0.3662], ["B", 0.6639, 0.5883, 0.3459], ["O", 0.4407, 0.6152, 0.7754], ["O", 0.8826, 0.9537, 0.8144], ["O", 0.4357, 0.6767, 0.5328], ["O", 0.7746, 0.6429, 0.3664], ["O", 0.8414, 0.6736, 0.993], ["Hf", 0.2177, 0.5713, 0.1878], ["O", 0.2425, 0.0856, 0.9003], ["O", 0.3883, 0.8891, 0.0174], ["B", 0.7803, 0.9272, 0.7451], ["O", 0.4641, 0.2252, 0.552], ["O", 0.1841, 0.7208, 0.5522], ["O", 0.6351, 0.8733, 0.4059], ["Hf", 0.3252, 0.52, 0.9101], ["O", 0.0702, 0.6485, 0.1323], ["B", 0.1767, 0.7506, 0.8822], ["O", 0.2145, 0.0165, 0.3337], ["O", 0.9078, 0.4818, 0.9765], ["B", 0.5215, 0.2867, 0.4687], ["B", 0.6457, 0.7759, 0.7844], ["O", 0.7613, 0.3382, 0.7943], ["Hf", 0.1243, 0.8616, 0.6485], ["O", 0.6271, 0.5785, 0.2388], ["B", 0.1929, 0.9361, 0.4125], ["Hf", 0.5919, 0.5973, 0.6339], ["O", 0.8206, 0.93, 0.2044], ["O", 0.7565, 0.5773, 0.6119], ["B", 0.8825, 0.5849, 0.932], ["O", 0.2315, 0.6556, 0.8442], ["O", 0.0922, 0.3476, 0.5197], ["O", 0.9511, 0.7805, 0.634], ["O", 0.5817, 0.7707, 0.8828], ["Hf", 0.4056, 0.3341, 0.6927], ["O", 0.9352, 0.8765, 0.0381], ["Hf", 0.7753, 0.8297, 0.3336], ["O", 0.4157, 0.9916, 0.3367], ["B", 0.995, 0.4136, 0.9405], ["O", 0.4154, 0.3655, 0.8712], ["B", 0.9714, 0.0319, 0.8102], ["B", 0.3117, 0.8052, 0.0316], ["O", 0.4467, 0.2178, 0.0088], ["O", 0.108, 0.9251, 0.4901], ["O", 0.8795, 0.8496, 0.4578], ["O", 0.3231, 0.0631, 0.1669], ["Hf", 0.9146, 0.5938, 0.6491], ["B", 0.3208, 0.0254, 0.2754], ["O", 0.9158, 0.6213, 0.8216], ["O", 0.9611, 0.116, 0.8882], ["O", 0.4618, 0.3538, 0.395], ["O", 0.6019, 0.5645, 0.4402], ["O", 0.3138, 0.8031, 0.6937], ["B", 0.1516, 0.2545, 0.5583], ["Hf", 0.3143, 0.627, 0.65], ["O", 0.2782, 0.4693, 0.7423], ["O", 0.7611, 0.8102, 0.7973], ["O", 0.1343, 0.1453, 0.5644], ["O", 0.6048, 0.761, 0.68], ["O", 0.9125, 0.7605, 0.2084], ["Hf", 0.37, 0.0635, 0.0024], ["O", 0.1721, 0.6646, 0.3588], ["O", 0.382, 0.5511, 0.2572], ["B", 0.3522, 0.9068, 0.6572], ["B", 0.8752, 0.8528, 0.5735], ["B", 0.5282, 0.5914, 0.8569], ["O", 0.2547, 0.4823, 0.052], ["O", 0.639, 0.2922, 0.4686], ["O", 0.2591, 0.9796, 0.6573], ["O", 0.2709, 0.8379, 0.4121], ["O", 0.9837, 0.299, 0.9636], ["O", 0.082, 0.244, 0.7927], ["B", 0.893, 0.8626, 0.1434], ["Hf", 0.2101, 0.1276, 0.7352], ["B", 0.6098, 0.8264, 0.9857], ["Hf", 0.4682, 0.8566, 0.4196], ["O", 0.6719, 0.1284, 0.5831], ["O", 0.476, 0.4648, 0.6044], ["O", 0.6797, 0.998, 0.7736], ["Hf", 0.4955, 0.6606, 0.1578], ["O", 0.472, 0.7534, 0.293], ["O", 0.1562, 0.4535, 0.2919], ["O", 0.2077, 0.8129, 0.9739], ["O", 0.06, 0.01, 0.7392], ["O", 0.0852, 0.4549, 0.879], ["O", 0.5764, 0.2715, 0.7335], ["O", 0.3799, 0.1622, 0.7318], ["B", 0.2077, 0.7387, 0.4379], ["B", 0.8223, 0.3476, 0.694], ["B", 0.6143, 0.9929, 0.8745], ["Hf", 0.5341, 0.0971, 0.6762], ["O", 0.0819, 0.7907, 0.8203], ["O", 0.6481, 0.9374, 0.9719], ["O", 0.8024, 0.9242, 0.6275], ["O", 0.2782, 0.5162, 0.5064], ["O", 0.0855, 0.5523, 0.6322], ["O", 0.6258, 0.5575, 0.8061], ["O", 0.6023, 0.7729, 0.0853], ["B", 0.9757, 0.6597, 0.1934], ["B", 0.0119, 0.2204, 0.8844], ["O", 0.7943, 0.294, 0.5954], ["O", 0.3293, 0.7085, 0.0983], ["B", 0.4899, 0.2967, 0.9403], ["Hf", 0.1172, 0.5034, 0.4433], ["Hf", 0.4302, 0.5154, 0.4179], ["Hf", 0.9155, 0.7934, 0.8933], ["O", 0.6066, 0.3153, 0.9262], ["O", 0.4841, 0.5764, 0.9681], ["O", 0.4535, 0.9432, 0.61], ["O", 0.9209, 0.416, 0.6956]]}, "structure_after_r2scan": {"lattice_angstrom": [[11.726, -0.041, 0.118], [-0.041, 12.176, 0.262], [0.118, 0.262, 11.338]], "sites_fractional": [["O", 0.9452, 0.567, 0.4581], ["Hf", 0.1071, 0.4039, 0.7223], ["O", 0.516, 0.0508, 0.8569], ["B", 0.6474, 0.3126, 0.8178], ["B", 0.7054, 0.2459, 0.544], ["O", 0.235, 0.2966, 0.6541], ["O", 0.9398, 0.5762, 0.2518], ["B", 0.8882, 0.5911, 0.3572], ["B", 0.6679, 0.5922, 0.3488], ["O", 0.4388, 0.6108, 0.7824], ["O", 0.8804, 0.9469, 0.809], ["O", 0.4346, 0.6789, 0.5434], ["O", 0.7799, 0.6422, 0.3595], ["O", 0.8494, 0.6664, 0.0027], ["Hf", 0.2149, 0.5783, 0.1843], ["O", 0.2404, 0.0902, 0.9115], ["O", 0.3903, 0.8941, 0.0132], ["B", 0.7771, 0.9248, 0.7423], ["O", 0.4676, 0.2422, 0.5458], ["O", 0.1745, 0.7249, 0.5556], ["O", 0.6372, 0.8424, 0.3999], ["Hf", 0.326, 0.5129, 0.9104], ["O", 0.0747, 0.6579, 0.1159], ["B", 0.1806, 0.742, 0.8808], ["O", 0.2396, 0.0207, 0.3459], ["O", 0.895, 0.474, 0.984], ["B", 0.5286, 0.31, 0.4638], ["B", 0.6381, 0.7791, 0.7856], ["O", 0.7558, 0.3472, 0.7877], ["Hf", 0.1299, 0.8674, 0.6567], ["O", 0.626, 0.5762, 0.2427], ["B", 0.2028, 0.9351, 0.4144], ["Hf", 0.5915, 0.5995, 0.6405], ["O", 0.8277, 0.9243, 0.1921], ["O", 0.7581, 0.5814, 0.6195], ["B", 0.8815, 0.5785, 0.9412], ["O", 0.23, 0.6482, 0.8432], ["O", 0.0985, 0.3514, 0.5236], ["O", 0.9458, 0.7801, 0.647], ["O", 0.569, 0.7806, 0.8845], ["Hf", 0.407, 0.3367, 0.6918], ["O", 0.9401, 0.8685, 0.0205], ["Hf", 0.7842, 0.8219, 0.3275], ["O", 0.4326, 0.9634, 0.3345], ["B", 0.9734, 0.4018, 0.9415], ["O", 0.4157, 0.3669, 0.8762], ["B", 0.964, 0.0279, 0.8102], ["B", 0.319, 0.8079, 0.0264], ["O", 0.448, 0.2139, 0.0091], ["O", 0.116, 0.931, 0.4952], ["O", 0.8847, 0.8379, 0.4563], ["O", 0.3458, 0.0587, 0.1697], ["Hf", 0.9162, 0.5928, 0.6481], ["B", 0.3427, 0.0152, 0.2801], ["O", 0.9133, 0.614, 0.8244], ["O", 0.9397, 0.1135, 0.8788], ["O", 0.4721, 0.3838, 0.3945], ["O", 0.6066, 0.577, 0.4497], ["O", 0.3097, 0.8069, 0.686], ["B", 0.1581, 0.2599, 0.5613], ["Hf", 0.3019, 0.6293, 0.654], ["O", 0.2751, 0.4688, 0.7444], ["O", 0.7532, 0.8107, 0.8007], ["O", 0.1449, 0.154, 0.563], ["O", 0.6026, 0.7587, 0.6781], ["O", 0.9235, 0.7633, 0.2047], ["Hf", 0.378, 0.0634, 0.9989], ["O", 0.1672, 0.6657, 0.3583], ["O", 0.377, 0.5433, 0.2448], ["B", 0.3529, 0.9118, 0.6627], ["B", 0.8748, 0.8471, 0.5754], ["B", 0.5261, 0.5901, 0.8662], ["O", 0.2419, 0.4863, 0.0518], ["O", 0.646, 0.3095, 0.4627], ["O", 0.2617, 0.9817, 0.6788], ["O", 0.2628, 0.8332, 0.4017], ["O", 0.9484, 0.2908, 0.9519], ["O", 0.0733, 0.2398, 0.7932], ["B", 0.9003, 0.8597, 0.1315], ["Hf", 0.2089, 0.1287, 0.7423], ["B", 0.599, 0.8313, 0.989], ["Hf", 0.473, 0.8307, 0.4272], ["O", 0.6721, 0.142, 0.5757], ["O", 0.4813, 0.4688, 0.6125], ["O", 0.6791, 0.9945, 0.7674], ["Hf", 0.495, 0.6504, 0.1544], ["O", 0.463, 0.7143, 0.3158], ["O", 0.1498, 0.4621, 0.2905], ["O", 0.2203, 0.8093, 0.9606], ["O", 0.0621, 0.0089, 0.7488], ["O", 0.0712, 0.4394, 0.8857], ["O", 0.5736, 0.2694, 0.7376], ["O", 0.3788, 0.1651, 0.7293], ["B", 0.1983, 0.7397, 0.4361], ["B", 0.8226, 0.3524, 0.6866], ["B", 0.6138, 0.9937, 0.8712], ["Hf", 0.5305, 0.1055, 0.6681], ["O", 0.0838, 0.7791, 0.8203], ["O", 0.6392, 0.9377, 0.9745], ["O", 0.8005, 0.9195, 0.6202], ["O", 0.2812, 0.529, 0.5058], ["O", 0.0889, 0.5491, 0.6354], ["O", 0.6278, 0.5677, 0.8196], ["O", 0.5948, 0.7745, 0.0927], ["B", 0.9795, 0.6646, 0.1801], ["B", 0.9895, 0.2154, 0.8775], ["O", 0.8009, 0.2961, 0.5895], ["O", 0.3349, 0.7155, 0.1005], ["B", 0.4906, 0.2972, 0.9444], ["Hf", 0.1188, 0.5063, 0.4463], ["Hf", 0.4344, 0.5388, 0.4127], ["Hf", 0.9128, 0.7817, 0.8809], ["O", 0.606, 0.3214, 0.93], ["O", 0.4811, 0.572, 0.9813], ["O", 0.454, 0.9492, 0.6143], ["O", 0.9206, 0.4189, 0.689]]}, "run_times": ["r²SCAN and HSE06 on the channel's crystal in our DFT code (4 atoms): 11 s on 16 vCPUs (Intel Xeon).", "melt, quench and vibrations of the glass with PET-MAD, 6 runs (116 atoms): 936 to 1,379 s each on 4 vCPUs (Intel Xeon).", "r²SCAN relaxation of the glass in our DFT code, 6 runs (116 atoms): 225 to 926 s each on 16 vCPUs (AMD EPYC).", "levels of the glass in our DFT code, once with HSE06 and twice with dielectric-dependent PBE0, 6 runs (116 atoms): 407 to 708 s each on 16 vCPUs (AMD EPYC, Intel Xeon).", "melt and quench of the insulator on the channel with PET-MAD, 10 runs (293 atoms): 593 to 2,355 s each on 16 vCPUs (AMD EPYC, Intel Xeon).", "r²SCAN relaxation of the stack in our DFT code, 10 runs (383 atoms): 440 to 1,163 s each on 16 vCPUs (AMD EPYC, Intel Xeon)."]}